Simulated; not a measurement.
{"formula": "MgAlH5", "space_group": "C222_1", "property": "electric field gradients and quadrupole couplings", "method": {"name": "r²SCAN", "program": "dft", "known_error": "In our tests on 74 crystals, 83 quadrupole couplings of various elements lay typically 10% from the measured ones, and within 25% four times in five, though small ones can be far off."}, "notes": ["The gradients are for atoms at rest. Vzz is the tensor's principal value of largest size. A coupling is the size of eQVzz/h, for the isotope's tabulated quadrupole moment Q (Stone, IAEA, INDC(NDS)-0833, 2021). A site's number counts its element's sites in the structure's order.", "Our tests had no ²H.", "The remaining notes are on the crystal's structure and ground state.", "The gap in r²SCAN is typically 20 to 30% too narrow, by our tests."], "caution": "The crystal's structure or ground state is in some doubt; see the notes after the results.", "structure": {"cell": {"a": 4.522, "b": 12.959, "c": 4.247}, "sites": [["Mg", "4b", 0, 0.1797, 0.25], ["Al", "4b", 0, 0.4083, 0.25], ["H", "4a", 0.6573, 0, 0], ["H", "8c", 0.1551, 0.3051, 0.0293], ["H", "8c", 0.1962, 0.094, 0.9734]], "relaxed_in": "r²SCAN", "starting_structure": "a calculated one from the Materials Project"}, "values": {"sites": {"Mg": {"Vzz_1e21_V_per_m2": -0.81, "asymmetry": 0.71, "isotope": "25Mg", "quadrupole_coupling_size_MHz": 3.91, "highest_NQR_line_MHz": 1.08}, "Al": {"Vzz_1e21_V_per_m2": -2.52, "asymmetry": 0.11, "Vzz_axis": "towards a neighbouring H", "isotope": "27Al", "quadrupole_coupling_size_MHz": 8.92, "highest_NQR_line_MHz": 2.67}, "H1": {"Vzz_1e21_V_per_m2": 1.05, "asymmetry": 0.22, "isotope": "2H", "quadrupole_coupling_size_MHz": 0.073, "highest_NQR_line_MHz": 0.059}, "H2": {"Vzz_1e21_V_per_m2": -0.6, "asymmetry": 0.68, "isotope": "2H", "quadrupole_coupling_size_MHz": 0.042, "highest_NQR_line_MHz": 0.038}, "H3": {"Vzz_1e21_V_per_m2": 1.17, "asymmetry": 0.12, "isotope": "2H", "quadrupole_coupling_size_MHz": 0.081, "highest_NQR_line_MHz": 0.063}}}, "ground_state": {"method": "r²SCAN", "program": "dft", "energy_above_hull_meV_per_atom": 9, "magnetic_order": "none"}, "notes_on_the_results": {"notes": ["Among the atoms of Al, Vzz lies along 2 different directions.", "By Löwdin's projections, Al's p orbital along the axis of Vzz holds 0.70 electrons, and the two across it 0.60 each on average. These counts move charge from anions to cations, so they compare only between sites with like neighbours, and to about 0.03 electron. In our tests an imbalance of under 0.2 electron followed the gradient poorly.", "The remaining notes are on the crystal's structure and ground state.", "Learned potentials relaxed some other structures of this formula and put them higher, and DFT didn't calculate them, so one may still be lower."]}, "run_times": {"this_property": ["r²SCAN single point with electric field gradients (14 atoms, 288 k-points): 6 s on 4 vCPUs (AMD EPYC).", "r²SCAN single point (14 atoms, 288 k-points): 7 s on 4 vCPUs (AMD EPYC).", "Together these used 52 vCPU-seconds."]}}